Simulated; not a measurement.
{"formula": "Ba2MnMoO6", "space_group": "R-3m", "property": "Bader charges", "method": {"name": "r²SCAN+U (U = 1.7 eV on Mn and 2.7 eV on Mo), with Bader's analysis of the density", "program": "our DFT code", "known_error": "In our tests on over 100 crystals, our DFT code's and VASP's mean charges of an element differed by 0.01 e in the median, and by about 0.3 e at most, in perchlorates, where our DFT code's match a calculation with all the electrons."}, "notes": ["Sites are numbered by element in the order of the structure's list, and are given only where an element's atoms differ by 0.05 e or more.", "A Bader charge is not an oxidation state: in a salt it's usually smaller, and in an alloy it also counts how the atoms share the space.", "Our own script averages the atoms' charges, and gives any maximum of the density on a bond between two like atoms of a non-metal or metalloid to those atoms.", "The remaining notes are on the crystal's structure and ground state.", "In our tests on oxides of divalent Mn or Ni, the gap in r²SCAN with a U was mostly too narrow, by up to 1.8 eV.", "r²SCAN+U can choose the wrong magnetic order, or give one to a crystal that really has none."], "caution": "The crystal's structure or ground state is in some doubt; see the notes after the results.", "structure": {"cell": {"a": 5.856, "c": 28.857}, "sites": [["Ba", "6c", 0, 0, 0.1288], ["Ba", "6c", 0, 0, 0.2809], ["Mn", "6c", 0, 0, 0.4036], ["Mo", "3a", 0, 0, 0], ["Mo", "3b", 0, 0, 0.5], ["O", "18h", 0.154, 0.846, 0.0385], ["O", "18h", 0.1537, 0.8463, 0.4606]], "relaxed_in": "r²SCAN+U (U = 1.7 eV on Mn and 2.7 eV on Mo)", "starting_structure": "a calculated one from the Alexandria database"}, "values": {"mean_charges_e": {"Ba": 1.62, "Mn": 1.54, "Mo": 2.86, "O": -1.27}, "charges_of_unlike_sites_e": {"Mo1": 2.91, "Mo2": 2.81}, "mean_basin_volumes_Å3": {"Ba": 22.7, "Mn": 9.2, "Mo": 8.2, "O": 13.3}}, "ground_state": {"method": "r²SCAN+U", "program": "our DFT code", "energy_above_hull_meV_per_atom": 52, "magnetic_order": "antiferromagnetic"}, "notes_on_the_results": {"notes": ["The remaining notes are on the crystal's structure and ground state.", "The crystal lies 52 meV per atom above another structure of this formula, a measured one (COD 7222334) in space group Fm-3m.", "In rougher runs, whose k-points may differ, another magnetic order lies only 1.6 meV per Mn above the one that is given, and has a gap in r²SCAN+U that is about 0.4 eV wider."]}, "run_times": {"this_property": ["Our DFT code, r²SCAN+U single point with Bader charges (40 atoms, 100 k-points, spin-polarised): 2.4 min on 16 vCPUs (Intel Xeon)."]}}